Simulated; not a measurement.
{"material": "monolayer PtS₂ on VSe₂", "family": "contacts to monolayer semiconductors", "design": {"channel": "PtS2", "contact": "VSe2", "face": null}, "system": "monolayer PtS₂ on VSe₂", "channel": "PtS₂", "contact": "VSe₂", "contact_structure": "1T", "contact_face": "(0001)", "method": "One unstrained sheet on a slab of the contact, relaxed in r²SCAN+rVV10 by our DFT code, with 0.1 eV of Gaussian smearing, from a structure that the learned potential PET-MAD had chosen and relaxed. The free sheet's HSE06 band edges, with spin–orbit shifts from r²SCAN in VASP, are placed by the electrostatic potential at the sheet's innermost atoms. The values are the cells' weighted mean.", "check_against_measurements": {"summary": "Against published spectra of 18 monolayers on clean conductors (such as those of Bruix et al.), hole barriers were 0.20 eV off (root mean square, and 0.64 at worst), and the change from one channel to another 0.13 eV off, while three monolayer transistors' electron barriers (Xing et al. and Liu et al.) were 0.16 to 0.63 eV under the calculated ones. The change from one contact to another is much less sure: in those spectra it was 0.23 eV off, no better than predicting no change (0.20), and in devices, mostly of thicker flakes that were calculated as one sheet, it was 0.34 eV off against 0.42, a gain that rests on one laboratory's series, with only 5 of 14 large calculated changes measured at half their size or more. One more measured contact gave no result, as its relaxation didn't settle. A later comparison, with one spectrum each of MoSSe, WSSe, PtTe₂, phosphorene, arsenene and PbI₂ (such as that of Sakano et al.), was worse: their hole barriers were 0.38 eV off (0.73 for phosphorene), and a change of channel 0.41 eV, against 0.73 for predicting none. Beyond those, only the dichalcogenides of Mo and W, PtSe₂, InSe and GaSe were compared. The other properties, the metallic compounds and most of the other contacts weren't.", "properties": {"electron barrier": {"bar": "missed, with an error of 0.23 eV in a change of contact in spectra, against 0.20 for predicting no change, though it met the bar in devices and, over all the spectra, for a change of channel", "least_change_taken_as_resolved": "0.45 eV"}, "hole barrier": {"bar": "missed, with an error of 0.23 eV in a change of contact in spectra, against 0.20 for predicting no change, though it met the bar in devices and, over all the spectra, for a change of channel", "least_change_taken_as_resolved": "0.45 eV"}}, "failed": {"a barrier's change between two contacts, against spectra": "an error in a change of 0.23 eV, against a bar of 0.40 and 0.20 for predicting no change, though it beat that against devices"}}, "limits": "This is an ideal, clean and static contact to an undoped sheet, unlike a metal that is evaporated straight onto one. The free sheet's edges are moved rigidly, which leaves out the contact's screening of the gap and the mixing of their states. Barriers read from transistors can be far lower. Only pure Fe, Co and Ni have spin, and no charge density wave is looked for, though a contact's free top layer can relax into one. The sheet can shift one thin slab's work function by up to about 0.3 eV.", "definitions": "The electron barrier is the sheet's conduction edge less the Fermi level, and the hole barrier the Fermi level less its valence edge. The spacing is between the two facing planes of atoms. The work of separation parts the two without letting either relax.", "free_sheet": {"structure": "1T", "lattice_A": [3.523, 3.523], "ionisation_energy_eV": 6.964, "electron_affinity_eV": 4.313}, "values": {"electron_barrier_eV": 0.956, "hole_barrier_eV": 1.695, "work_function_of_slab_underside_eV": 5.226, "vacuum_level_change_on_adding_sheet_eV": 0.047, "rigid_work_of_separation_J_per_m2": 0.275, "spacing_between_outer_planes_A": 3.341}, "cells": [{"contact_thickness": "2 layers", "contact_strains": [0.0159, 0.0159], "area_A2": 129.0, "weight": 0.651, "values": {"electron_barrier_eV": 0.969, "hole_barrier_eV": 1.681, "work_function_of_slab_underside_eV": 5.278, "vacuum_level_change_on_adding_sheet_eV": 0.009, "rigid_work_of_separation_J_per_m2": 0.273, "spacing_between_outer_planes_A": 3.317}, "largest_force_eV_per_A": 0.032, "structure_from_learned_potential": {"cell_A": [[0.0, 12.205, 0.0], [-10.57, -6.103, 0.0], [0.0, 0.0, 29.097]], "symbols": ["Pt", "S", "S", "Pt", "S", "S", "Pt", "S", "S", "Pt", "S", "S", "Pt", "S", "S", "Pt", "S", "S", "Pt", "S", "S", "Pt", "S", "S", "Pt", "S", "S", "Pt", "S", "S", "Pt", "S", "S", "Pt", "S", "S", "Se", "Se", "Se", "Se", "Se", "Se", "Se", "Se", "Se", "Se", "Se", "Se", "Se", "V", "V", "V", "V", "V", "V", "V", "V", "V", "V", "V", "V", "V", "Se", "Se", "Se", "Se", "Se", "Se", "Se", "Se", "Se", "Se", "Se", "Se", "Se", "Se", "Se", "Se", "Se", "Se", "Se", "Se", "Se", "Se", "Se", "Se", "Se", "Se", "V", "V", "V", "V", "V", "V", "V", "V", "V", "V", "V", "V", "V", "Se", "Se", "Se", "Se", "Se", "Se", "Se", "Se", "Se", "Se", "Se", "Se", "Se"], "positions_A": [[-10.67, 4.765, 20.813], [-10.666, 6.798, 22.066], [-8.901, 5.786, 19.574], [-7.147, 4.768, 20.829], [-7.136, 6.801, 22.085], [-5.382, 5.778, 19.576], [-8.895, 7.816, 20.83], [-8.893, 9.846, 22.094], [-7.13, 8.842, 19.59], [-10.665, 10.858, 20.846], [-10.676, 12.898, 22.098], [-8.906, 11.888, 19.62], [-5.376, 7.812, 20.828], [-5.368, 9.852, 22.076], [-3.622, 8.823, 19.572], [-7.136, 10.871, 20.839], [-7.141, 12.912, 22.09], [-5.386, 11.898, 19.578], [-8.913, 13.922, 20.846], [-8.915, 15.967, 22.083], [-7.161, 14.944, 19.591], [-1.864, 7.806, 20.832], [-1.864, 9.853, 22.066], [-0.11, 8.822, 19.591], [-3.618, 10.866, 20.806], [-3.619, 12.901, 22.06], [-1.857, 11.882, 19.553], [-5.387, 13.923, 20.823], [-5.39, 15.954, 22.082], [-3.623, 14.935, 19.57], [-1.857, 13.913, 20.809], [-1.864, 15.937, 22.081], [-0.08, 14.933, 19.588], [-3.624, 16.96, 20.83], [-3.625, 18.994, 22.085], [-1.858, 17.968, 19.6], [-0.003, 0.008, 16.297], [-0.822, 3.311, 16.264], [-3.254, 0.946, 16.302], [-5.706, -1.413, 16.275], [-8.152, -3.75, 16.268], [-1.616, 6.595, 16.255], [-4.059, 4.242, 16.287], [-6.498, 1.868, 16.268], [-8.948, -0.464, 16.225], [-2.434, 9.866, 16.297], [-4.885, 7.523, 16.29], [-7.316, 5.162, 16.29], [-9.739, 2.815, 16.261], [-1.36, 1.407, 14.758], [-2.175, 4.714, 14.732], [-4.591, 2.354, 14.754], [-7.036, -0.003, 14.72], [-9.499, -2.353, 14.716], [-2.994, 8.003, 14.748], [-5.422, 5.642, 14.757], [-7.841, 3.285, 14.737], [-10.298, 0.954, 14.71], [-3.794, -0.934, 14.763], [-6.248, -3.29, 14.743], [-8.68, 6.558, 14.752], [-0.543, 10.332, 14.754], [-1.897, -0.465, 13.229], [-2.708, 2.819, 13.22], [-5.134, 0.474, 13.217], [-7.585, -1.882, 13.199], [-10.034, -4.234, 13.214], [-3.529, 6.117, 13.217], [-5.95, 3.762, 13.22], [-8.39, 1.416, 13.195], [-0.277, 5.169, 13.192], [-4.338, 9.398, 13.222], [-6.778, 7.039, 13.222], [-9.213, 4.697, 13.219], [-1.089, 8.468, 13.209], [0.0, 0.0, 10.067], [-0.813, 3.286, 10.067], [-3.252, 0.939, 10.067], [-5.692, -1.408, 10.067], [-8.131, -3.755, 10.067], [-1.626, 6.572, 10.067], [-4.065, 4.225, 10.067], [-6.504, 1.878, 10.067], [-8.944, -0.469, 10.067], [-2.439, 9.858, 10.067], [-4.878, 7.511, 10.067], [-7.318, 5.164, 10.067], [-9.757, 2.816, 10.067], [-1.355, 1.408, 8.539], [-2.168, 4.694, 8.539], [-4.607, 2.347, 8.539], [-7.047, 0.0, 8.539], [-9.486, -2.347, 8.539], [-2.981, 7.98, 8.539], [-5.42, 5.633, 8.539], [-7.86, 3.286, 8.539], [-10.299, 0.939, 8.539], [-3.794, -0.939, 8.539], [-6.234, -3.286, 8.539], [-8.673, 6.572, 8.539], [-0.542, 10.327, 8.539], [-1.897, -0.469, 7.0], [-2.71, 2.816, 7.0], [-5.149, 0.469, 7.0], [-7.589, -1.878, 7.0], [-10.028, -4.225, 7.0], [-3.523, 6.102, 7.0], [-5.962, 3.755, 7.0], [-8.402, 1.408, 7.0], [-0.271, 5.164, 7.0], [-4.336, 9.388, 7.0], [-6.776, 7.041, 7.0], [-9.215, 4.694, 7.0], [-1.084, 8.45, 7.0]]}, "structure_after_dft": {"cell_A": [[0.0, 12.205, 0.0], [-10.57, -6.103, 0.0], [0.0, 0.0, 29.097]], "symbols": ["Pt", "S", "S", "Pt", "S", "S", "Pt", "S", "S", "Pt", "S", "S", "Pt", "S", "S", "Pt", "S", "S", "Pt", "S", "S", "Pt", "S", "S", "Pt", "S", "S", "Pt", "S", "S", "Pt", "S", "S", "Pt", "S", "S", "Se", "Se", "Se", "Se", "Se", "Se", "Se", "Se", "Se", "Se", "Se", "Se", "Se", "V", "V", "V", "V", "V", "V", "V", "V", "V", "V", "V", "V", "V", "Se", "Se", "Se", "Se", "Se", "Se", "Se", "Se", "Se", "Se", "Se", "Se", "Se", "Se", "Se", "Se", "Se", "Se", "Se", "Se", "Se", "Se", "Se", "Se", "Se", "Se", "V", "V", "V", "V", "V", "V", "V", "V", "V", "V", "V", "V", "V", "Se", "Se", "Se", "Se", "Se", "Se", "Se", "Se", "Se", "Se", "Se", "Se", "Se"], "positions_A": [[-10.668, 4.763, 20.803], [-10.668, 6.793, 22.052], [-8.898, 5.782, 19.567], [-7.145, 4.765, 20.823], [-7.138, 6.796, 22.073], [-5.383, 5.775, 19.572], [-8.898, 7.813, 20.821], [-8.896, 9.843, 22.078], [-7.133, 8.836, 19.579], [-10.666, 10.858, 20.835], [-10.674, 12.897, 22.079], [-8.906, 11.884, 19.603], [-5.378, 7.81, 20.82], [-5.368, 9.848, 22.062], [-3.623, 8.817, 19.562], [-7.138, 10.867, 20.828], [-7.14, 12.905, 22.074], [-5.388, 11.892, 19.567], [-8.91, 13.919, 20.833], [-8.914, 15.961, 22.069], [-7.157, 14.94, 19.58], [-1.862, 7.806, 20.819], [-1.862, 9.85, 22.049], [-0.105, 8.82, 19.576], [-3.619, 10.863, 20.795], [-3.617, 12.895, 22.045], [-1.856, 11.879, 19.546], [-5.385, 13.918, 20.814], [-5.386, 15.949, 22.071], [-3.624, 14.934, 19.562], [-1.858, 13.912, 20.8], [-1.863, 15.934, 22.066], [-0.08, 14.932, 19.576], [-3.623, 16.96, 20.822], [-3.623, 18.993, 22.071], [-1.858, 17.967, 19.585], [-0.015, -0.032, 16.299], [-0.844, 3.304, 16.246], [-3.226, 0.936, 16.311], [-5.702, -1.432, 16.266], [-8.192, -3.785, 16.23], [-1.615, 6.644, 16.235], [-4.033, 4.248, 16.243], [-6.442, 1.834, 16.25], [-8.941, -0.481, 16.221], [-2.454, 9.88, 16.308], [-4.91, 7.54, 16.25], [-7.313, 5.125, 16.237], [-9.718, 2.819, 16.235], [-1.309, 1.336, 14.723], [-2.104, 4.858, 14.737], [-4.426, 2.328, 14.709], [-7.018, -0.09, 14.712], [-9.609, -2.328, 14.713], [-3.051, 8.134, 14.709], [-5.404, 5.664, 14.725], [-7.739, 3.134, 14.729], [-10.199, 0.985, 14.713], [-3.796, -0.866, 14.725], [-6.395, -3.256, 14.735], [-8.774, 6.43, 14.704], [-0.635, 10.277, 14.723], [-1.902, -0.476, 13.182], [-2.668, 2.838, 13.2], [-5.126, 0.471, 13.186], [-7.626, -1.89, 13.156], [-10.045, -4.249, 13.188], [-3.52, 6.154, 13.198], [-5.915, 3.738, 13.212], [-8.363, 1.382, 13.148], [-0.273, 5.196, 13.151], [-4.379, 9.417, 13.2], [-6.812, 7.028, 13.217], [-9.212, 4.636, 13.208], [-1.094, 8.461, 13.186], [0.0, 0.0, 10.101], [-0.813, 3.286, 10.101], [-3.252, 0.939, 10.101], [-5.692, -1.408, 10.101], [-8.131, -3.755, 10.101], [-1.626, 6.572, 10.101], [-4.065, 4.225, 10.101], [-6.504, 1.878, 10.101], [-8.944, -0.469, 10.101], [-2.439, 9.858, 10.101], [-4.878, 7.511, 10.101], [-7.318, 5.164, 10.101], [-9.757, 2.816, 10.101], [-1.355, 1.408, 8.575], [-2.168, 4.694, 8.575], [-4.607, 2.347, 8.575], [-7.047, 0.0, 8.575], [-9.486, -2.347, 8.575], [-2.981, 7.98, 8.575], [-5.42, 5.633, 8.575], [-7.86, 3.286, 8.575], [-10.299, 0.939, 8.575], [-3.794, -0.939, 8.575], [-6.234, -3.286, 8.575], [-8.673, 6.572, 8.575], [-0.542, 10.327, 8.575], [-1.897, -0.469, 7.034], [-2.71, 2.816, 7.034], [-5.149, 0.469, 7.034], [-7.589, -1.878, 7.034], [-10.028, -4.225, 7.034], [-3.523, 6.102, 7.034], [-5.962, 3.755, 7.034], [-8.402, 1.408, 7.034], [-0.271, 5.164, 7.034], [-4.336, 9.388, 7.034], [-6.776, 7.041, 7.034], [-9.215, 4.694, 7.034], [-1.084, 8.45, 7.034]]}}, {"contact_thickness": "2 layers", "contact_strains": [-0.0297, -0.0297], "area_A2": 172.01, "weight": 0.349, "values": {"electron_barrier_eV": 0.93, "hole_barrier_eV": 1.721, "work_function_of_slab_underside_eV": 5.128, "vacuum_level_change_on_adding_sheet_eV": 0.118, "rigid_work_of_separation_J_per_m2": 0.277, "spacing_between_outer_planes_A": 3.386}, "largest_force_eV_per_A": 0.006, "structure_from_learned_potential": {"cell_A": [[14.093, 0.0, 0.0], [-7.047, 12.205, 0.0], [0.0, 0.0, 29.502]], "symbols": ["Pt", "S", "S", "Pt", "S", "S", "Pt", "S", "S", "Pt", "S", "S", "Pt", "S", "S", "Pt", "S", "S", "Pt", "S", "S", "Pt", "S", "S", "Pt", "S", "S", "Pt", "S", "S", "Pt", "S", "S", "Pt", "S", "S", "Pt", "S", "S", "Pt", "S", "S", "Pt", "S", "S", "Pt", "S", "S", "Se", "Se", "Se", "Se", "Se", "Se", "Se", "Se", "Se", "Se", "Se", "Se", "Se", "Se", "Se", "Se", "Se", "Se", "Se", "V", "V", "V", "V", "V", "V", "V", "V", "V", "V", "V", "V", "V", "V", "V", "V", "V", "V", "V", "Se", "Se", "Se", "Se", "Se", "Se", "Se", "Se", "Se", "Se", "Se", "Se", "Se", "Se", "Se", "Se", "Se", "Se", "Se", "Se", "Se", "Se", "Se", "Se", "Se", "Se", "Se", "Se", "Se", "Se", "Se", "Se", "Se", "Se", "Se", "Se", "Se", "Se", "V", "V", "V", "V", "V", "V", "V", "V", "V", "V", "V", "V", "V", "V", "V", "V", "V", "V", "V", "Se", "Se", "Se", "Se", "Se", "Se", "Se", "Se", "Se", "Se", "Se", "Se", "Se", "Se", "Se", "Se", "Se", "Se", "Se"], "positions_A": [[9.037, 2.157, 21.242], [9.036, 4.189, 22.501], [10.797, 3.172, 19.994], [7.278, 5.206, 21.244], [7.281, 7.241, 22.498], [9.043, 6.222, 19.996], [5.514, 8.252, 21.248], [5.512, 10.291, 22.497], [7.271, 9.28, 20.017], [3.755, 11.306, 21.239], [3.754, 13.344, 22.487], [5.516, 12.323, 19.99], [12.562, 2.154, 21.236], [12.56, 4.185, 22.496], [14.334, 3.175, 20.01], [10.798, 5.204, 21.246], [10.802, 7.244, 22.49], [12.552, 6.219, 20.004], [9.039, 8.258, 21.239], [9.036, 10.292, 22.497], [10.8, 9.28, 19.989], [7.274, 11.31, 21.248], [7.274, 13.348, 22.498], [9.036, 12.329, 19.997], [16.086, 2.155, 21.249], [16.086, 4.195, 22.496], [17.841, 3.168, 19.991], [14.32, 5.209, 21.247], [14.315, 7.244, 22.5], [16.077, 6.237, 20.002], [12.561, 8.259, 21.236], [12.563, 10.291, 22.493], [14.335, 9.276, 19.998], [10.799, 11.306, 21.245], [10.802, 13.341, 22.499], [12.561, 12.316, 20.011], [19.606, 2.153, 21.238], [19.604, 4.189, 22.488], [21.365, 3.178, 19.998], [17.844, 5.205, 21.236], [17.847, 7.233, 22.5], [19.614, 6.219, 19.999], [16.084, 8.257, 21.255], [16.09, 10.297, 22.502], [17.841, 9.263, 20.002], [14.328, 11.309, 21.246], [14.321, 13.347, 22.495], [16.089, 12.333, 20.002], [-4.077, 10.923, 16.642], [-3.708, 7.704, 16.644], [-1.119, 9.641, 16.643], [1.474, 11.557, 16.631], [-0.727, 6.424, 16.63], [1.858, 8.351, 16.653], [4.459, 10.287, 16.637], [-0.379, 3.213, 16.62], [2.229, 5.128, 16.635], [4.82, 7.078, 16.633], [7.422, 8.99, 16.612], [0.006, -0.001, 16.638], [2.594, 1.929, 16.642], [5.201, 3.859, 16.64], [7.782, 5.78, 16.64], [5.566, 0.656, 16.62], [8.169, 2.563, 16.634], [10.759, 4.505, 16.642], [11.125, 1.286, 16.642], [-2.972, 9.416, 15.047], [-2.588, 6.208, 15.043], [0.006, 8.145, 15.048], [2.598, 10.057, 15.048], [0.376, 4.92, 15.031], [2.959, 6.85, 15.047], [5.561, 8.784, 15.03], [0.744, 1.712, 15.039], [3.347, 3.633, 15.042], [5.932, 5.574, 15.041], [8.536, 7.482, 15.035], [-5.93, 10.708, 15.035], [3.705, 0.429, 15.041], [6.314, 2.364, 15.032], [8.903, 4.282, 15.046], [-0.379, 11.347, 15.034], [9.271, 1.061, 15.038], [11.856, 2.999, 15.037], [5.196, 11.997, 15.042], [-2.23, 11.133, 13.453], [-1.85, 7.924, 13.46], [0.744, 9.85, 13.455], [3.34, 11.773, 13.456], [1.114, 6.642, 13.454], [3.705, 8.564, 13.453], [6.307, 10.497, 13.448], [1.49, 3.424, 13.45], [4.079, 5.355, 13.457], [6.677, 7.281, 13.447], [-4.818, 9.205, 13.451], [1.857, 0.216, 13.449], [4.454, 2.142, 13.45], [7.051, 4.075, 13.451], [9.649, 5.992, 13.453], [7.419, 0.856, 13.447], [10.01, 2.783, 13.452], [-1.483, 4.711, 13.449], [12.981, 1.502, 13.452], [-4.08, 10.92, 10.187], [-3.709, 7.708, 10.187], [-1.113, 9.636, 10.187], [1.484, 11.563, 10.187], [-0.742, 6.424, 10.187], [1.854, 8.351, 10.187], [4.45, 10.278, 10.187], [-0.371, 3.212, 10.187], [2.225, 5.139, 10.187], [4.821, 7.066, 10.187], [7.417, 8.993, 10.187], [0.0, 0.0, 10.187], [2.596, 1.927, 10.187], [5.192, 3.854, 10.187], [7.788, 5.781, 10.187], [5.563, 0.642, 10.187], [8.159, 2.57, 10.187], [10.755, 4.497, 10.187], [11.126, 1.285, 10.187], [-2.967, 9.421, 8.595], [-2.596, 6.21, 8.595], [0.0, 8.137, 8.595], [2.596, 10.064, 8.595], [0.371, 4.925, 8.595], [2.967, 6.852, 8.595], [5.563, 8.779, 8.595], [0.742, 1.713, 8.595], [3.338, 3.64, 8.595], [5.934, 5.567, 8.595], [8.53, 7.494, 8.595], [-5.934, 10.706, 8.595], [3.709, 0.428, 8.595], [6.305, 2.355, 8.595], [8.901, 4.282, 8.595], [-0.371, 11.348, 8.595], [9.272, 1.071, 8.595], [11.868, 2.998, 8.595], [5.192, 11.991, 8.595], [-2.225, 11.134, 7.0], [-1.854, 7.922, 7.0], [0.742, 9.85, 7.0], [3.338, 11.777, 7.0], [1.113, 6.638, 7.0], [3.709, 8.565, 7.0], [6.305, 10.492, 7.0], [1.484, 3.426, 7.0], [4.08, 5.353, 7.0], [6.676, 7.28, 7.0], [-4.821, 9.207, 7.0], [1.854, 0.214, 7.0], [4.45, 2.141, 7.0], [7.047, 4.068, 7.0], [9.643, 5.995, 7.0], [7.417, 0.856, 7.0], [10.014, 2.784, 7.0], [-1.484, 4.711, 7.0], [12.98, 1.499, 7.0]]}, "structure_after_dft": {"cell_A": [[14.093, 0.0, 0.0], [-7.047, 12.205, 0.0], [0.0, 0.0, 29.502]], "symbols": ["Pt", "S", "S", "Pt", "S", "S", "Pt", "S", "S", "Pt", "S", "S", "Pt", "S", "S", "Pt", "S", "S", "Pt", "S", "S", "Pt", "S", "S", "Pt", "S", "S", "Pt", "S", "S", "Pt", "S", "S", "Pt", "S", "S", "Pt", "S", "S", "Pt", "S", "S", "Pt", "S", "S", "Pt", "S", "S", "Se", "Se", "Se", "Se", "Se", "Se", "Se", "Se", "Se", "Se", "Se", "Se", "Se", "Se", "Se", "Se", "Se", "Se", "Se", "V", "V", "V", "V", "V", "V", "V", "V", "V", "V", "V", "V", "V", "V", "V", "V", "V", "V", "V", "Se", "Se", "Se", "Se", "Se", "Se", "Se", "Se", "Se", "Se", "Se", "Se", "Se", "Se", "Se", "Se", "Se", "Se", "Se", "Se", "Se", "Se", "Se", "Se", "Se", "Se", "Se", "Se", "Se", "Se", "Se", "Se", "Se", "Se", "Se", "Se", "Se", "Se", "V", "V", "V", "V", "V", "V", "V", "V", "V", "V", "V", "V", "V", "V", "V", "V", "V", "V", "V", "Se", "Se", "Se", "Se", "Se", "Se", "Se", "Se", "Se", "Se", "Se", "Se", "Se", "Se", "Se", "Se", "Se", "Se", "Se"], "positions_A": [[9.036, 2.156, 21.223], [9.036, 4.188, 22.477], [10.797, 3.171, 19.974], [7.277, 5.206, 21.224], [7.278, 7.243, 22.468], [9.042, 6.22, 19.976], [5.513, 8.255, 21.22], [5.511, 10.29, 22.467], [7.273, 9.281, 19.986], [3.753, 11.308, 21.216], [3.754, 13.342, 22.463], [5.514, 12.323, 19.968], [12.562, 2.153, 21.216], [12.564, 4.185, 22.467], [14.334, 3.169, 19.982], [10.798, 5.204, 21.226], [10.801, 7.243, 22.465], [12.55, 6.217, 19.977], [9.039, 8.258, 21.218], [9.035, 10.29, 22.47], [10.799, 9.279, 19.967], [7.274, 11.311, 21.224], [7.274, 13.346, 22.472], [9.037, 12.328, 19.976], [16.086, 2.154, 21.227], [16.086, 4.194, 22.465], [17.841, 3.168, 19.969], [14.322, 5.207, 21.218], [14.315, 7.24, 22.469], [16.081, 6.236, 19.974], [12.56, 8.257, 21.213], [12.563, 10.288, 22.465], [14.332, 9.272, 19.973], [10.798, 11.306, 21.224], [10.803, 13.34, 22.473], [12.559, 12.317, 19.984], [19.605, 2.154, 21.218], [19.603, 4.189, 22.463], [21.366, 3.177, 19.977], [17.846, 5.206, 21.212], [17.848, 7.234, 22.469], [19.616, 6.218, 19.972], [16.083, 8.257, 21.23], [16.087, 10.296, 22.472], [17.838, 9.266, 19.976], [14.325, 11.308, 21.221], [14.32, 13.343, 22.468], [16.087, 12.334, 19.976], [-4.078, 10.919, 16.597], [-3.707, 7.704, 16.596], [-1.119, 9.639, 16.594], [1.478, 11.555, 16.584], [-0.731, 6.427, 16.581], [1.856, 8.35, 16.601], [4.457, 10.285, 16.591], [-0.382, 3.214, 16.576], [2.227, 5.128, 16.588], [4.815, 7.073, 16.588], [7.42, 8.987, 16.569], [0.003, 0.0, 16.596], [2.595, 1.927, 16.598], [5.197, 3.857, 16.597], [7.781, 5.779, 16.594], [5.566, 0.652, 16.574], [8.167, 2.563, 16.589], [10.756, 4.504, 16.595], [11.124, 1.284, 16.598], [-2.97, 9.42, 14.996], [-2.59, 6.21, 14.994], [0.004, 8.145, 14.995], [2.598, 10.06, 14.997], [0.373, 4.924, 14.988], [2.961, 6.85, 14.996], [5.56, 8.781, 14.989], [0.742, 1.714, 14.996], [3.343, 3.634, 14.995], [5.93, 5.571, 14.994], [8.535, 7.482, 14.991], [-5.93, 10.708, 14.994], [3.706, 0.43, 14.996], [6.314, 2.364, 14.99], [8.902, 4.283, 14.998], [-0.375, 11.349, 14.989], [9.272, 1.064, 14.992], [11.855, 3.001, 14.992], [5.195, 11.997, 14.995], [-2.229, 11.134, 13.412], [-1.852, 7.925, 13.413], [0.744, 9.85, 13.411], [3.34, 11.774, 13.413], [1.113, 6.64, 13.41], [3.706, 8.564, 13.411], [6.306, 10.495, 13.412], [1.486, 3.423, 13.411], [4.078, 5.353, 13.414], [6.675, 7.28, 13.41], [-4.82, 9.205, 13.412], [1.854, 0.216, 13.412], [4.453, 2.141, 13.411], [7.049, 4.073, 13.411], [9.646, 5.992, 13.411], [7.419, 0.857, 13.408], [10.01, 2.783, 13.41], [-1.484, 4.711, 13.409], [12.98, 1.501, 13.413], [-4.08, 10.92, 10.244], [-3.709, 7.708, 10.244], [-1.113, 9.636, 10.244], [1.484, 11.563, 10.244], [-0.742, 6.424, 10.244], [1.854, 8.351, 10.244], [4.45, 10.278, 10.244], [-0.371, 3.212, 10.244], [2.225, 5.139, 10.244], [4.821, 7.066, 10.244], [7.417, 8.993, 10.244], [0.0, 0.0, 10.244], [2.596, 1.927, 10.244], [5.192, 3.854, 10.244], [7.788, 5.781, 10.244], [5.563, 0.642, 10.244], [8.159, 2.57, 10.244], [10.755, 4.497, 10.244], [11.126, 1.285, 10.244], [-2.967, 9.421, 8.663], [-2.596, 6.21, 8.663], [0.0, 8.137, 8.663], [2.596, 10.064, 8.663], [0.371, 4.925, 8.663], [2.967, 6.852, 8.663], [5.563, 8.779, 8.663], [0.742, 1.713, 8.663], [3.338, 3.64, 8.663], [5.934, 5.567, 8.663], [8.53, 7.494, 8.663], [-5.934, 10.706, 8.663], [3.709, 0.428, 8.663], [6.305, 2.355, 8.663], [8.901, 4.282, 8.663], [-0.371, 11.348, 8.663], [9.272, 1.071, 8.663], [11.868, 2.998, 8.663], [5.192, 11.991, 8.663], [-2.225, 11.134, 7.065], [-1.854, 7.922, 7.065], [0.742, 9.85, 7.065], [3.338, 11.777, 7.065], [1.113, 6.638, 7.065], [3.709, 8.565, 7.065], [6.305, 10.492, 7.065], [1.484, 3.426, 7.065], [4.08, 5.353, 7.065], [6.676, 7.28, 7.065], [-4.821, 9.207, 7.065], [1.854, 0.214, 7.065], [4.45, 2.141, 7.065], [7.047, 4.068, 7.065], [9.643, 5.995, 7.065], [7.417, 0.856, 7.065], [10.014, 2.784, 7.065], [-1.484, 4.711, 7.065], [12.98, 1.499, 7.065]]}}], "notes_on_the_results": {"notes": ["in the first cell, the contact's top layer has distorted, by up to 0.19 Å, as in a charge density wave that fits this cell or by the sheet's pull, while the slab's bottom was held flat, so the barriers and the step in the vacuum level include any change that this makes in the contact"]}, "run_times": ["starting structure from the learned potential PET-MAD, 2 runs (114 to 162 atoms): 35 to 47 s each on 16 vCPUs (AMD EPYC, Intel Xeon).", "r²SCAN+rVV10 relaxation in our DFT code, 2 runs (114 to 162 atoms): 1,261 to 1,363 s each on 60 vCPUs (AMD EPYC).", "r²SCAN+rVV10 single point in our DFT code, 2 runs (114 to 162 atoms): 151 to 286 s each on 60 vCPUs (AMD EPYC).", "r²SCAN+rVV10 single points on the whole and its two parts in our DFT code (114 atoms): 324 s on 60 vCPUs (AMD EPYC).", "r²SCAN+rVV10 single points on the whole and its two parts in our DFT code (162 atoms): 312 s on 60 vCPUs (AMD EPYC)."]}